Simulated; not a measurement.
{"formula": "Sr3Ce2ZrP6", "space_group": "C2/m", "property": "Bader charges", "method": {"name": "r²SCAN+rVV10, with Bader's analysis of the density", "program": "our DFT code", "known_error": "In our tests on over 100 crystals, our DFT code's and VASP's mean charges of an element differed by 0.01 e in the median, and by about 0.3 e at most, in perchlorates, where our DFT code's match a calculation with all the electrons."}, "notes": ["A Bader charge is not an oxidation state: in a salt it's usually smaller, and in an alloy it also counts how the atoms share the space.", "Our own script averages the atoms' charges, and gives any maximum of the density on a bond between two like atoms of a non-metal or metalloid to those atoms.", "The remaining notes are on the crystal's structure and ground state.", "r²SCAN leaves the 4f electron of trivalent Ce at the Fermi level, which can make an insulator a metal. A partly filled 4f shell has several states in r²SCAN, and a calculation can end in one that is up to 0.1 eV per atom above the lowest."], "caution": "The crystal's structure or ground state is in some doubt; see the notes after the results.", "values": {"mean_charges_e": {"Sr": 1.42, "Ce": 1.71, "Zr": 1.93, "P": -1.6}, "mean_basin_volumes_Å3": {"Sr": 19.1, "Ce": 19.7, "Zr": 14.4, "P": 32.0}}, "structure": {"cell": {"a": 7.122, "b": 12.336, "c": 7.295, "beta": 109.02}, "sites": [["Sr", "2a", 0, 0, 0], ["Sr", "4g", 0, 0.332, 0], ["Ce", "4h", 0, 0.1664, 0.5], ["Zr", "2d", 0, 0.5, 0.5], ["P", "4i", 0.2509, 0, 0.7156], ["P", "8j", 0.2324, 0.3393, 0.7154]], "relaxed_in": "r²SCAN+rVV10", "starting_structure": "a calculated one from the Alexandria database"}, "ground_state": {"method": "r²SCAN+rVV10", "program": "our DFT code", "energy_above_hull_meV_per_atom": 6, "magnetic_order": "none"}, "notes_on_the_results": {"notes": ["The remaining notes are on the crystal's structure and ground state.", "At its size, the gap in r²SCAN+rVV10 is typically 20 to 40% too narrow, by our tests, and can be under half the real one.", "Its Ce comes out tetravalent, with no moment, which is doubtful in a compound without N, O, F or Cl: in our tests Ce was trivalent in all 30 such compounds that had a gap and a measured structure, though most of their formulas ask for that. So the real crystal, if it exists, may have moments on Ce, and then a narrower gap or none, whatever the method's usual error."]}, "run_times": {"this_property": ["Our DFT code, r²SCAN+rVV10 single point with Bader charges (12 atoms, 135 k-points): 22 s on 16 vCPUs (AMD EPYC)."]}}